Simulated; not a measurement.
{"formula": "Zn2InRuO6", "space_group": "C2/c", "property": "band gap and magnetic moments under pressure", "method": {"name": "r²SCAN, from cells of slightly less and more volume with the shape and atoms relaxed, at 0 K", "program": "dft", "known_error": "In our tests of r²SCAN on nine mostly stiff crystals without moments, the gap's dE/d ln V was on average 1.0 eV from the measured one and its dE/dP 7 meV per GPa, though a soft crystal's error per GPa can be many times that, and those tests say nothing of a magnet's slopes."}, "notes": ["The remaining notes are on the crystal's structure and ground state.", "A non-collinear magnetic order, of which none was calculated, may be lower.", "r²SCAN can choose the wrong magnetic order, or give one to a crystal that really has none."], "caution": "Some of these results are doubtful; see the notes after them.", "values": {"gap_slope_with_pressure_meV_per_GPa": -4.1, "gap_slope_with_log_volume_eV": 0.64, "least_direct_gap_slope_with_log_volume_eV": 0.87, "log_moment_slope_with_log_volume": 0.19, "hydrostatic_bulk_modulus_GPa": 154}, "structure": {"cell": {"a": 9.605, "b": 9.169, "c": 5.449, "beta": 97.62}, "sites": [["Zn", "8f", 0.1819, 0.0942, 0.302], ["In", "4e", 0, 0.4104, 0.25], ["Ru", "4e", 0, 0.773, 0.25], ["O", "8f", 0.1059, 0.2443, 0.0764], ["O", "8f", 0.1126, 0.401, 0.6264], ["O", "8f", 0.1248, 0.0905, 0.6365]], "relaxed_in": "r²SCAN", "starting_structure": "a calculated one from the Alexandria database"}, "ground_state": {"method": "r²SCAN", "program": "dft", "energy_above_hull_meV_per_atom": 24, "band_gap_eV": 1.09, "magnetic_order": "antiferromagnetic"}, "notes_on_the_results": {"notes": ["With 2% less and more volume (steps of 0.02 in ln V), and the shape and atoms relaxed, in the same magnetic order, the pressure changes by +3.21 and −2.97 GPa, which is a bulk modulus of 154 GPa. Each 1% of volume changes a by 0.52%, b by 0.28% and c by 0.20%, and the angles too.", "The r²SCAN gap changes by −14 meV when squeezed and by +12 meV when stretched, so dE/d ln V is 0.64 eV and dE/dP is −4.1 meV per GPa.", "The least direct gap changes by −17 meV when squeezed and by +17 meV when stretched, so its dE/d ln V is 0.87 eV and its dE/dP is −5.6 meV per GPa.", "The integral of the spin density's size, which is 0.29 μB per atom, changes by −0.39% when squeezed and by +0.37% when stretched, so d ln m/d ln V is 0.19.", "A slope of under 1 eV in the volume is within the method's error, so even its sign is unsure.", "The remaining notes are on the crystal's structure and ground state.", "Without a U, the gap in r²SCAN of a compound with moments on an open d shell can be several times too narrow.", "The ground state leaves out spin–orbit coupling, which is strong on Ru, and can change or remove the moments, and with them the order and any gap."]}, "run_times": {"this_property": ["r²SCAN relaxation in a fixed cell, 9 runs (40 atoms, 90 k-points, spin-polarised): from 49 s (1 step) to 1.9 min (5 steps) on 16 vCPUs (AMD EPYC), summing to 14 min.", "r²SCAN single point with band energies, 3 runs (40 atoms, 90 k-points, spin-polarised): from 67 s to 1.9 min (both of those: bands at 46 k-points) on 16 vCPUs, summing to 4.4 min.", "Together these used 4.8 vCPU-hours."]}}